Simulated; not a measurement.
{"formula": "Li4LaBi2", "space_group": "P4_2/mnm", "property": "relaxed structure and formation energy", "method": {"name": "r²SCAN", "program": "our DFT code", "known_error": "On compounds other than oxides and halides in our tests, it missed measured formation enthalpies by 0.06 eV per atom and volumes by 1.6% on average. Its competing phases and elements may have used any of our builds. Put on one zero, their energies agreed within 0.13 meV per atom in nine of ten, but about one magnetic run in fifty ended in another state."}, "notes": ["A learned potential took the relaxation's first steps, and DFT finished it. No distortion of lower symmetry was looked for, except any that an order of spins or orbitals brings, so the crystal may be unstable against one.", "The hull is built from a list of measured and predicted phases of these elements, in the same method. Most of those were relaxed by a learned potential and then loosely by DFT, which in a few left the potential's cell as it was.", "Without spin–orbit coupling, which lowers free atoms of Tl, Pb, Bi and Po, the cohesive energy is too high.", "The states at the Fermi level are averaged over about 0.1 eV.", "Our list of phases has no other structure of this formula, so none was compared."], "caution": "Some of these results are doubtful; see the notes after them.", "structure": {"cell": {"a": 8.483, "c": 4.609}, "sites": [["Li", "8i", 0.161, 0.5973, 0], ["La", "2a", 0, 0, 0], ["Bi", "4f", 0.2882, 0.2882, 0]], "relaxed_in": "r²SCAN", "before_relaxation": {"source": "a calculated one from the Alexandria database", "space_group": "P4_2/mnm", "cell": {"a": 8.469, "c": 4.638}, "sites": [["Li", "8i", 0.159, 0.5981, 0], ["La", "2a", 0, 0, 0], ["Bi", "4f", 0.2878, 0.2878, 0]]}}, "values": {"formation_energy_eV_per_atom": -0.73, "energy_above_hull_meV_per_atom": 30, "cohesive_energy_eV_per_atom": 2.84, "band_gap_eV": 0.0, "states_at_fermi_level_per_eV_per_atom": 0.3, "unenhanced_sommerfeld_coefficient_mJ_per_K2_per_mol_of_atoms": 0.71, "density_g_per_cm3": 5.85, "volume_Å3_per_atom": 23.69, "magnetic_order": "ferromagnetic", "kind_of_order_is_decided_in_this_method": true, "net_moment_μB_per_formula_unit": 0.78, "formation_energy_with_spin_orbit_eV_per_atom": -0.711, "band_gap_with_spin_orbit_eV": 0.0, "states_at_fermi_level_with_spin_orbit_per_eV_per_atom": 0.29, "dimensions_of_bonding": 3, "is_polar": false, "nearest_neighbours_Å": {"Li–Bi": 2.84, "La–Bi": 3.43}, "neighbours": {"Li": "3 Bi (1 at 2.84 and 2 at 2.85 Å), 6 Li (1 at 2.90, 1 at 3.19 and 4 at 3.23 Å) and 3 La (1 at 3.68 and 2 at 3.78 Å)", "La": "6 Bi (4 at 3.43 and 2 at 3.46 Å) and 12 Li (4 at 3.68 and 8 at 3.78 Å)", "Bi": "6 Li (2 at 2.84 and 4 at 2.85 Å) and 3 La (2 at 3.43 and 1 at 3.46 Å)"}, "lowest_mixture_of_other_formulas": [{"formula": "Li3LaBi2", "space_group": "P-3m1", "share_of_atoms": 0.857, "formation_energy_eV_per_atom": -0.887, "structure_is_from": "the Materials Project"}, {"formula": "Li", "share_of_atoms": 0.143}], "energy_above_that_mixture_meV_per_atom": 30}, "notes_on_the_results": {"notes": ["The values with spin–orbit coupling rest on a further run, with no atom moved and the spins started along c. All the others leave it out. In our tests on six compounds, our DFT code and VASP differed by 0.01 eV per atom on average in the coupling's effect on the formation energy. The coupling's change in the states at the Fermi level is only rough, above all near a band's edge, since its tetrahedra aren't corrected for the bands' curvature.", "The formation energy is relative to bcc Li, double hcp La and rhombohedral Bi.", "The relaxed crystal is itself among the listed phases, one from Alexandria.", "DFT often gives a metal weak moments that the real one lacks, so this one's may not be real."]}, "run_times": {"relaxation_and_ground_state": ["The learned potential PET-MAD, first guess at the structure, which DFT may not use (14 atoms): 10 s on 4 vCPUs (AMD EPYC).", "Our DFT code, r²SCAN single point, 7 runs (14 atoms): from 17 s (90 k-points, light settings) to 64 s (90 k-points, spin-polarised, light settings) on 4 vCPUs, summing to 4.1 min.", "Our DFT code, r²SCAN single point, 3 runs (spin-polarised): from 10 s (14 atoms, 252 k-points) to 60 s (28 atoms, 64 k-points, light settings) on 16 vCPUs, summing to 85 s.", "Our DFT code, r²SCAN relaxation (14 atoms, 128 k-points, spin-polarised, 5 steps): 20 s on 16 vCPUs (AMD EPYC).", "Our DFT code, r²SCAN single point with band energies, 2 runs (14 atoms, 252 k-points, spin-polarised): 19 s (bands at 3 k-points) and 23 s (bands at 98 k-points) on 16 vCPUs (Intel Xeon).", "Our DFT code, r²SCAN single point with density of states (14 atoms, 64 k-points, 512-point k-mesh for the density of states, spin-polarised): 12 s on 16 vCPUs (Intel Xeon).", "Our DFT code, r²SCAN+SOC single point with density of states (14 atoms, 64 k-points, 512-point k-mesh for the density of states): 38 s on 16 vCPUs (Intel Xeon).", "Together these used 70 vCPU-minutes."]}}